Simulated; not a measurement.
{"formula": "AgPdCl2F4", "space_group": "P-1", "property": "band gap", "method": {"name": "HSE06, without phonons or spin–orbit coupling", "program": "dft", "known_error": "We have no test on such magnets, and in our tests on 44 magnetic insulators of 3d metals HSE06 missed the measured gap by 0.7 eV on average."}, "notes": ["The least direct gap is taken within one spin.", "HSE06's band edges were sought on its k-mesh, at points where the ground state's bands lie at or near their edges, and where its own levels pointed to a narrower gap. So a place that symmetry doesn't fix is usually taken from those bands, and is only rough.", "Coordinates of k are in the reciprocal axes of the conventional cell.", "The remaining notes are on the crystal's structure and ground state.", "Without a U, r²SCAN can turn an insulating oxide or halide with moments into a metal.", "r²SCAN can give a metal moments that are too large, or that the real one lacks, and can choose the wrong order."], "caution": "The crystal's structure or ground state is in some doubt; see the notes after the results.", "values": {"band_gap_eV": 0.61, "gap_type": "indirect", "valence_top_at": "zone-boundary point k = (0, 0.5, 0.5)", "conduction_bottom_at": "near k = (0.48, −0.19, 0.26)", "least_direct_gap_eV": 1.02, "least_direct_gap_at": "near k = (−0.06, 0.34, 0.32)", "sizes_of_the_largest_moments_within_atomic_spheres_μB": {"Ag": 0.49, "Cl": 0.14}}, "structure": {"cell": {"a": 4.936, "b": 5.618, "c": 5.629, "alpha": 69.83, "beta": 64.78, "gamma": 68.21}, "sites": [["Ag", "1a", 0, 0, 0], ["Pd", "1h", 0.5, 0.5, 0.5], ["Cl", "2i", 0.5026, 0.7492, 0.75], ["F", "2i", 0.1825, 0.3553, 0.806], ["F", "2i", 0.1928, 0.7848, 0.3709]], "relaxed_in": "r²SCAN", "starting_structure": "a calculated one, made by putting other elements into a structure from the Materials Project or the Crystallography Open Database and relaxing it with the learned potential PET-OMat"}, "ground_state": {"method": "r²SCAN", "program": "dft", "energy_above_hull_meV_per_atom": 34, "band_gap_eV": 0.0, "magnetic_order": "ferromagnetic", "kind_of_order_is_decided_in_this_method": false}, "notes_on_the_results": {"notes": ["Both edges belong to the minority spin.", "The structure was relaxed as a metal's, since r²SCAN leaves it no gap.", "The remaining notes are on the crystal's structure and ground state.", "The magnetic order is undecided, since the lowest states are too close to rank with confidence."]}, "run_times": {"this_property": ["HSE06 single point with band energies, 4 runs (8 atoms, 150 k-points, spin-polarised): from 39 s to 51 s (both of those: bands at 11 k-points) on 16 vCPUs (AMD EPYC), summing to 3.1 min.", "PBEsol+U single point, 2 runs (8 atoms, 3×3×3 k-mesh, spin-polarised): 3 to 7 s each on 4 vCPUs.", "PBEsol+U search for the lowest filling of the orbitals (8 atoms, 3×3×3 k-mesh, spin-polarised, light settings): 4 s on 4 vCPUs (AMD EPYC).", "Together these used 51 vCPU-minutes."]}}